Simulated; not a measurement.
{"material": "Hf0.5Zr0.5O2 with Zn on 3.12% of the cation sites and compensating vacancies on 1.56% of the O sites, stress-free", "series": ["Hf0.5Zr0.5O2 with 1 X on cation sites and 1 anion vacancy, in a cell of 32 formula units, stress-free: the element X changes", "Hf0.5Zr0.5O2 with n Zn on cation sites and n anion vacancies, in a cell of 32 formula units, stress-free: the number n changes"], "method": "Plane-wave PAW DFT in our DFT code, with static nuclei, in a neutral periodic cell of 32 formula units, Zr16Hf15ZnO63. Structures were searched with the learned potential PET-MAD, which also proposed the steps, and relaxed on r²SCAN+rVV10's forces at the k-point (¼, ¼, ¼). Values in r²SCAN, PBEsol and LDA are each relaxed again in that functional, on its own lattice, and HSE06's are single points on the r²SCAN+rVV10 structures. Energies, gaps and charges are taken on four k-points that include Γ, after a search for lower electronic states, which also tries spin in the main method, and in the others if the gap is narrow. A gap is between the last filled and the first empty level there, a defect's included. The smooth cutoff is centred at 570 eV, or 510 eV in HSE06. The cell's edges are free and its angles held, but for the monoclinic phase's own. The polar phase's long axis is a, its polar and spacer layers alternate along b, and its polar axis is c. Space groups are those of the pure oxides. Each phase was tested for a plateau by relaxing its atoms further, towards 0.001 eV/Å, and then its cell if they moved, and any fall of over 0.5 meV per formula unit was kept. The cations are in one fixed quasi-random arrangement. Coordinations are Hoppe's effective ones, with their weighted bond lengths. PET-MAD tried each compensating vacancy or guest anion on each site in turn, separately in each stress-free phase. The search for the tetragonal phase leans against forms in which Hf and Zr lose their eighth bond, and of two searches for a sevenfold phase, one that keeps it whole is preferred to one that half collapses. Two cells' levels are lined up by the mean electrostatic potential at their O atoms. There is no vibrational, surface or interface energy.", "known_errors": ["The checks against measurements give mean differences, for r²SCAN+rVV10 unless another method is named. Our marks were set beforehand. A value's is in brackets, and changes between compositions or stresses have to be within 50% of their size, with 80% going the right way.", "The polar phase's lattice constants, against measured ones of HfO2 with Ce, Y or Zr and of ZrO2: 0.6% off on 16 values (mark 1%). This met our marks.", "The HSE06 gap, against a film of Hf0.5Zr0.5O2: 6% too high on 1 value (mark 10%). This met our marks.", "The tetragonal phase's energy over the monoclinic's at 0 K, against the heats of that change in hot HfO2 and ZrO2: 28% too high on 2 values (mark 30%); the change is 98% off. This missed our marks.", "Whether the dopants with which one lab found a high remanent polarisation (Y, La, Sr, Ba, Nd, Sm and Er) favour polar over monoclinic HfO2, at 6.25%, more than those with a low one (Al, Ga, In, Mg, Co and Ni): 42 of 42 pairs go the right way. This met our marks. The order within either group wasn't tested.", "Which way HfO2's phases move with more Y, Sr, Ba, Mg or Ce, against experiment: 5 of 6 go the right way. This met our marks. The wrong one is Mg's.", "Other dopants weren't checked, nor the effects of vacancies or strain.", "VASP's r²SCAN+rVV10 differs by 6% on 23 energies (of 36 meV per formula unit on average).", "In undoped crystals, on 33 energies (of 47 meV per formula unit on average), the differences from the RPA are 6% for r²SCAN+rVV10, 33% for r²SCAN, 13% for PBEsol, 35% for LDA and 50% for HSE06.", "A doped cell's stress-free phases are searched twice, the second time harder. So a lower form may remain.", "Another quasi-random arrangement of the dopants changed 84 energies between phases by 24% on average, and 28 meV per formula unit at most."], "doubts": ["Some of these results are doubtful; see the notes after them."], "energy_over_the_polar_phase_meV_per_formula_unit": {"monoclinic (P2₁/c)": {"r²SCAN+rVV10": -37.9, "r²SCAN": -54.0, "PBEsol": -54.5, "LDA": -42.3, "HSE06": -65.5, "methods_agree_on_the_sign": "yes"}, "antipolar orthorhombic (Pbca)": {"r²SCAN+rVV10": -12.2, "r²SCAN": -8.4, "PBEsol": -9.3, "LDA": -11.1, "HSE06": -5.9, "methods_agree_on_the_sign": "yes"}, "tetragonal (P4₂/nmc)": {"r²SCAN+rVV10": 33.9, "r²SCAN": 36.3, "PBEsol": 31.6, "LDA": 19.6, "HSE06": 34.7, "methods_agree_on_the_sign": "yes"}, "non-polar orthorhombic (Pbcn)": {"r²SCAN+rVV10": 99.8, "r²SCAN": 60.9, "PBEsol": 95.2, "HSE06": 38.9, "methods_agree_on_the_sign": "yes among these, but there is no value in LDA"}}, "lowest_of_these": {"r²SCAN+rVV10": "monoclinic", "r²SCAN": "monoclinic", "PBEsol": "monoclinic", "LDA": "monoclinic", "HSE06": "monoclinic"}, "changes": {"from": "Hf0.5Zr0.5O2, stress-free", "the monoclinic (P2₁/c) phase's energy over the polar phase's, in meV per formula unit": {"r²SCAN+rVV10": 1.0, "r²SCAN": 1.7, "PBEsol": 1.9, "LDA": 1.9, "HSE06": 0.1, "methods_agree_on_the_sign": "too close to tell"}, "the antipolar orthorhombic (Pbca) phase's energy over the polar phase's, in meV per formula unit": {"r²SCAN+rVV10": 4.6, "r²SCAN": 4.6, "PBEsol": 4.7, "LDA": 4.8, "HSE06": 4.6, "methods_agree_on_the_sign": "yes"}, "the tetragonal (P4₂/nmc) phase's energy over the polar phase's, in meV per formula unit": {"r²SCAN+rVV10": -20.0, "r²SCAN": -20.1, "PBEsol": -18.9, "LDA": -19.6, "HSE06": -19.5, "methods_agree_on_the_sign": "yes"}, "the non-polar orthorhombic (Pbcn) phase's energy over the polar phase's, in meV per formula unit": {"r²SCAN+rVV10": 11.5, "r²SCAN": 14.4, "PBEsol": 9.7, "HSE06": 19.4, "methods_agree_on_the_sign": "yes among these, but there is no value in LDA"}, "the polar phase's gap, in eV": {"r²SCAN+rVV10": -0.63, "r²SCAN": -0.56, "PBEsol": -0.48, "LDA": -0.53, "HSE06": -0.58, "methods_agree_on_the_sign": "yes"}, "the polar phase's last filled and first empty levels, in eV": {"HSE06": [0.09, -0.49]}}, "phases": {"polar orthorhombic (Pca2₁)": {"search": "PET-MAD relaxed 91 starts, of which 91 kept this phase, and r²SCAN+rVV10 refined 8.", "r²SCAN+rVV10": {"a_b_c_A": [5.243, 5.038, 5.076], "volume_per_cation_site_A3": 33.52, "by_element": {"Zn": {"coordination": 5.0, "bond_A": 2.085, "bader_charge_e": 1.37}, "Hf": {"coordination": 6.7, "bond_A": 2.127, "bader_charge_e": 2.73}, "Zr": {"coordination": 6.7, "bond_A": 2.143, "bader_charge_e": 2.69}, "O": {"coordination": 3.4, "bond_A": 2.133, "bader_charge_e": -1.35}}, "mean_anion_shifts_from_fluorite_A": {"tetragonal_along_a": 0.345, "polar_along_c": 0.271, "antipolar_along_c": 0.274}, "rms_shift_from_the_pure_phase_A": 0.09}, "r²SCAN": {"a_b_c_A": [5.26, 5.049, 5.091]}, "PBEsol": {"a_b_c_A": [5.236, 5.033, 5.069]}, "LDA": {"a_b_c_A": [5.19, 4.995, 5.027]}, "gap_eV": {"r²SCAN+rVV10": 3.95, "r²SCAN": 4.02, "PBEsol": 3.55, "LDA": 3.52, "HSE06": 5.14}, "lowest_sites_found": [{"what": "anion vacancy", "bonded_sites": ["Hf", "Zn", "Zr"], "nearest_dopant_A": 2.0}]}, "monoclinic (P2₁/c)": {"search": "PET-MAD relaxed 91 starts, of which 91 kept this phase, and r²SCAN+rVV10 refined 6.", "r²SCAN+rVV10": {"a_b_c_A": [5.284, 5.116, 5.195], "angles_deg": [90.0, 90.0, 99.3], "volume_per_cation_site_A3": 34.64, "by_element": {"Zn": {"coordination": 5.5, "bond_A": 2.118, "bader_charge_e": 1.37}, "Hf": {"coordination": 6.7, "bond_A": 2.124, "bader_charge_e": 2.72}, "Zr": {"coordination": 6.6, "bond_A": 2.136, "bader_charge_e": 2.68}, "O": {"coordination": 3.4, "bond_A": 2.131, "bader_charge_e": -1.35}}}, "r²SCAN": {"a_b_c_A": [5.315, 5.139, 5.193], "angles_deg": [90.0, 90.0, 99.5]}, "PBEsol": {"a_b_c_A": [5.29, 5.119, 5.182], "angles_deg": [90.0, 90.0, 99.7]}, "LDA": {"a_b_c_A": [5.233, 5.072, 5.151], "angles_deg": [90.0, 90.0, 99.6]}, "gap_eV": {"r²SCAN+rVV10": 4.25, "r²SCAN": 4.27, "PBEsol": 3.71, "LDA": 3.71, "HSE06": 5.36}, "last_filled_and_first_empty_levels'_shifts_from_the_polar_phase_eV": {"HSE06": [-0.04, 0.19]}, "lowest_sites_found": [{"what": "anion vacancy", "bonded_sites": ["Hf", "Zn", "Zr"], "nearest_dopant_A": 2.1}]}, "antipolar orthorhombic (Pbca)": {"search": "PET-MAD relaxed 91 starts, of which 91 kept this phase, and r²SCAN+rVV10 refined 8.", "r²SCAN+rVV10": {"a_b_c_A": [5.233, 5.01, 5.078], "volume_per_cation_site_A3": 33.28, "by_element": {"Zn": {"coordination": 5.9, "bond_A": 2.142, "bader_charge_e": 1.38}, "Hf": {"coordination": 6.7, "bond_A": 2.127, "bader_charge_e": 2.73}, "Zr": {"coordination": 6.8, "bond_A": 2.148, "bader_charge_e": 2.69}, "O": {"coordination": 3.4, "bond_A": 2.136, "bader_charge_e": -1.35}}}, "r²SCAN": {"a_b_c_A": [5.243, 5.024, 5.092]}, "PBEsol": {"a_b_c_A": [5.227, 5.004, 5.071]}, "LDA": {"a_b_c_A": [5.186, 4.965, 5.028]}, "gap_eV": {"r²SCAN+rVV10": 4.11, "r²SCAN": 4.2, "PBEsol": 3.68, "LDA": 3.64, "HSE06": 5.3}, "last_filled_and_first_empty_levels'_shifts_from_the_polar_phase_eV": {"HSE06": [-0.1, 0.06]}, "lowest_sites_found": [{"what": "anion vacancy", "bonded_sites": ["Hf", "Hf", "Zn"], "nearest_dopant_A": 2.0}]}, "tetragonal (P4₂/nmc)": {"search": "PET-MAD relaxed 91 starts, of which 91 kept this phase, and r²SCAN+rVV10 refined 17.", "r²SCAN+rVV10": {"a_b_c_A": [5.182, 5.069, 5.069], "volume_per_cation_site_A3": 33.29, "by_element": {"Zn": {"coordination": 3.6, "bond_A": 1.969, "bader_charge_e": 1.36}, "Hf": {"coordination": 6.5, "bond_A": 2.131, "bader_charge_e": 2.73}, "Zr": {"coordination": 6.6, "bond_A": 2.152, "bader_charge_e": 2.7}, "O": {"coordination": 3.3, "bond_A": 2.138, "bader_charge_e": -1.36}}, "rms_shift_from_the_pure_phase_A": 0.14, "share_of_Hf_and_Zr_with_eight_bonds_of_those_that_vacancies_allow": 0.96}, "r²SCAN": {"a_b_c_A": [5.207, 5.082, 5.082]}, "PBEsol": {"a_b_c_A": [5.169, 5.063, 5.062]}, "LDA": {"a_b_c_A": [5.099, 5.021, 5.02]}, "gap_eV": {"r²SCAN+rVV10": 4.52, "r²SCAN": 4.56, "PBEsol": 4.07, "LDA": 4.05, "HSE06": 5.69}, "last_filled_and_first_empty_levels'_shifts_from_the_polar_phase_eV": {"HSE06": [-0.17, 0.38]}, "lowest_sites_found": [{"what": "anion vacancy", "bonded_sites": ["Hf", "Hf", "Zn", "Zr"], "nearest_dopant_A": 2.1}]}, "non-polar orthorhombic (Pbcn)": {"search": "PET-MAD relaxed 91 starts, of which 90 kept this phase, and r²SCAN+rVV10 refined 8.", "r²SCAN+rVV10": {"a_b_c_A": [5.633, 4.978, 5.187], "volume_per_cation_site_A3": 36.37, "by_element": {"Zn": {"coordination": 4.9, "bond_A": 2.048, "bader_charge_e": 1.37}, "Hf": {"coordination": 5.7, "bond_A": 2.078, "bader_charge_e": 2.73}, "Zr": {"coordination": 5.7, "bond_A": 2.092, "bader_charge_e": 2.7}, "O": {"coordination": 2.9, "bond_A": 2.085, "bader_charge_e": -1.36}}}, "r²SCAN": {"a_b_c_A": [5.716, 4.952, 5.227]}, "PBEsol": {"a_b_c_A": [5.662, 4.959, 5.191]}, "gap_eV": {"r²SCAN+rVV10": 3.95, "r²SCAN": 4.04, "PBEsol": 3.67, "HSE06": 5.23}, "last_filled_and_first_empty_levels'_shifts_from_the_polar_phase_eV": {"HSE06": [-0.13, -0.03]}, "lowest_sites_found": [{"what": "anion vacancy", "bonded_sites": ["Hf", "Zn", "Zr"], "nearest_dopant_A": 2.0}]}}, "r²SCAN+rVV10_structure_of_the_polar_phase": {"cell_A": [[10.486, 0.0, 0.0], [0.0, 10.076, 0.0], [0.0, 0.0, 10.152]], "fractional_positions": {"Zn": "0.0324 0.0218 0.0198", "Hf": "0.0169 0.0093 0.4963; 0.9839 0.2384 0.7500; 0.0169 0.5047 0.4973; 0.9844 0.7422 0.2522; 0.2663 0.2406 0.5001; 0.2674 0.7424 0.5000; 0.4839 0.2417 0.2505; 0.4837 0.2397 0.7482; 0.5108 0.5056 0.0014; 0.5165 0.5080 0.5017; 0.4818 0.7406 0.2511; 0.7365 0.0114 0.7471; 0.7686 0.2389 0.9967; 0.7676 0.2404 0.4981; 0.7478 0.7373 0.0114", "Zr": "0.9866 0.2393 0.2458; 0.0136 0.5125 0.0006; 0.9897 0.7366 0.7342; 0.2341 0.0084 0.2512; 0.2273 0.0104 0.7533; 0.2646 0.2419 0.9980; 0.2342 0.5096 0.2485; 0.2343 0.5060 0.7505; 0.2615 0.7462 0.9980; 0.5166 0.0103 0.9989; 0.5167 0.0103 0.4984; 0.4828 0.7426 0.7495; 0.7388 0.0108 0.2438; 0.7350 0.5030 0.2527; 0.7348 0.5065 0.7541; 0.7639 0.7425 0.5005", "O": "0.1403 0.1511 0.1318; 0.1177 0.1466 0.3781; 0.1319 0.1442 0.6243; 0.1209 0.1564 0.8735; 0.0649 0.4139 0.1795; 0.1834 0.4094 0.4302; 0.0660 0.4095 0.6783; 0.1843 0.4164 0.9345; 0.1303 0.6499 0.1248; 0.1169 0.6452 0.3757; 0.1345 0.6430 0.6216; 0.1110 0.6462 0.8721; 0.0675 0.9113 0.1970; 0.1865 0.9122 0.4364; 0.0632 0.9108 0.6762; 0.1613 0.9053 0.9275; 0.3876 0.1068 0.1247; 0.3679 0.1080 0.3752; 0.3831 0.1063 0.6245; 0.3667 0.1043 0.8747; 0.3189 0.3423 0.1809; 0.4336 0.3406 0.4314; 0.3166 0.3391 0.6797; 0.4334 0.3404 0.9259; 0.3820 0.6067 0.1251; 0.3668 0.6064 0.3757; 0.3841 0.6059 0.6244; 0.3628 0.6077 0.8760; 0.3190 0.8416 0.1782; 0.4336 0.8409 0.4286; 0.3135 0.8394 0.6817; 0.4303 0.8440 0.9285; 0.6354 0.1451 0.1230; 0.6189 0.1456 0.3727; 0.6336 0.1465 0.6236; 0.6157 0.1444 0.8735; 0.5656 0.4083 0.1798; 0.6822 0.4090 0.4318; 0.5668 0.4107 0.6825; 0.6840 0.4136 0.9338; 0.6276 0.6404 0.1305; 0.6146 0.6443 0.3777; 0.6353 0.6430 0.6290; 0.6093 0.6434 0.8808; 0.5724 0.9035 0.1741; 0.6850 0.9104 0.4265; 0.5678 0.9103 0.6788; 0.6950 0.9091 0.9274; 0.8865 0.1073 0.1172; 0.8687 0.1051 0.3714; 0.8835 0.1056 0.6196; 0.8616 0.1137 0.8658; 0.8171 0.3383 0.1771; 0.9312 0.3408 0.4269; 0.8154 0.3410 0.6763; 0.9280 0.3522 0.9207; 0.8782 0.6058 0.1253; 0.8663 0.6061 0.3762; 0.8852 0.6017 0.6248; 0.8656 0.6425 0.8786; 0.8225 0.8416 0.1705; 0.9338 0.8385 0.4323; 0.8201 0.8417 0.6824"}}, "notes_on_the_results": {"doubts": ["In LDA, the Pbcn phase relaxed to a structure nearer to the polar phase. It ended 0.09 Å rms from the pure polar phase, with 0 atoms over 0.7 Å from its sites, and 5% of the way to the antipolar phase."]}, "run_times": ["one phase's search with PET-MAD, and its r²SCAN+rVV10 relaxations in our DFT code, 10 runs (95 atoms): 557 to 2,485 s each on 4 vCPUs (AMD EPYC).", "tighter r²SCAN+rVV10 relaxations of the phases in our DFT code, 5 runs (95 atoms): 56 to 311 s each on 8 vCPUs (AMD EPYC, Intel Xeon).", "r²SCAN+rVV10 single points in our DFT code, with a search for lower electronic states and Bader charges (95 atoms): 1,384 s on 8 vCPUs (AMD EPYC).", "the phases, bands and saddle relaxed again in r²SCAN, in our DFT code, with steps from PET-MAD (95 atoms): 2,022 s on 8 vCPUs (Intel Xeon).", "tighter r²SCAN relaxations of the phases in our DFT code (95 atoms): 279 s on 8 vCPUs (AMD EPYC).", "r²SCAN single points in our DFT code, with a search for lower electronic states (95 atoms): 1,236 s on 8 vCPUs (Intel Xeon).", "the phases, bands and saddle relaxed again in PBEsol, in our DFT code, with steps from PET-MAD (95 atoms): 1,057 s on 8 vCPUs (AMD EPYC).", "tighter PBEsol relaxations of the phases in our DFT code (95 atoms): 592 s on 8 vCPUs (Intel Xeon).", "PBEsol single points in our DFT code, with a search for lower electronic states (95 atoms): 246 s on 8 vCPUs (Intel Xeon).", "the phases, bands and saddle relaxed again in LDA, in our DFT code, with steps from PET-MAD (95 atoms): 1,861 s on 8 vCPUs (AMD EPYC).", "tighter LDA relaxations of the phases in our DFT code (95 atoms): 174 s on 8 vCPUs (Intel Xeon).", "LDA single points in our DFT code, with a search for lower electronic states (95 atoms): 136 s on 8 vCPUs (AMD EPYC).", "HSE06 single points in our DFT code, with a search for lower electronic states (95 atoms): 2,553 s on 16 vCPUs (AMD EPYC).", "r²SCAN+rVV10 single points in our DFT code, with a search for lower electronic states (95 atoms): 220 s on 8 vCPUs (Intel Xeon).", "HSE06 single points in our DFT code, with a search for lower electronic states (95 atoms): 79 s on one H100."]}